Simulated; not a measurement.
{"formula": "FeRuSb4", "space_group": "P2/m", "property": "electric field gradients and quadrupole couplings", "method": {"name": "r²SCAN", "program": "dft", "known_error": "In our tests on 74 crystals, none a known magnet or with a U, 83 quadrupole couplings lay typically 10% from the measured ones, but small ones can be far off, and in four salts with nearly degenerate d orbitals Fe's Mössbauer splittings were mostly 1.6 to 3 times too large."}, "notes": ["The gradients are for atoms at rest. Vzz is the tensor's principal value of largest size. A coupling is the size of eQVzz/h, for the isotope's tabulated quadrupole moment Q (Stone, IAEA, INDC(NDS)-0833, 2021). A site's number counts its element's sites in the structure's order.", "Spin–orbit coupling is left out, which can move the gradients at and beside Sb. In our tests it moved some heavy elements' by next to nothing, and Bi's in Bi₂Se₃ by over half.", "The gradients are those of the magnetic state, whose order, uneven filling of the orbitals or slight distortion can give a site a gradient or an asymmetry that the structure's symmetry forbids. Where it makes a site's atoms differ, the largest is given. An NQR line leaves out the hyperfine field of that order, which would split it.", "The remaining notes are on the crystal's structure and ground state.", "r²SCAN puts the magnetic metals Cr, Fe and Co too low in energy beside many of their compounds, so one that has been made can seem unstable, most of all where that element is among its competing phases.", "r²SCAN can give a metal moments that are too large, or that the real one lacks, and can choose the wrong order."], "caution": "Some of these results are doubtful; see the notes after them.", "structure": {"cell": {"a": 5.898, "b": 3.237, "c": 6.633, "beta": 89.82}, "sites": [["Fe", "1a", 0, 0, 0], ["Ru", "1h", 0.5, 0.5, 0.5], ["Sb", "2m", 0.1817, 0, 0.6458], ["Sb", "2n", 0.3089, 0.5, 0.1392]], "relaxed_in": "r²SCAN", "starting_structure": "a calculated one from the Open Quantum Materials Database"}, "values": {"sites": {"Fe": {"Vzz_1e21_V_per_m2": -7.96, "asymmetry": 0.55}, "Ru": {"Vzz_1e21_V_per_m2": 13.1, "asymmetry": 0.76, "isotope": "101Ru", "quadrupole_coupling_size_MHz": 145, "highest_NQR_line_MHz": 39.9}, "Sb1": {"Vzz_1e21_V_per_m2": -24.1, "asymmetry": 0.56, "Vzz_axis": "at 18° to its shortest bond (to Fe)", "isotope": "121Sb", "quadrupole_coupling_size_MHz": 316, "highest_NQR_line_MHz": 90.0}, "Sb2": {"Vzz_1e21_V_per_m2": -24.1, "asymmetry": 0.37, "Vzz_axis": "at 45° to its shortest bond (to Fe)", "isotope": "121Sb", "quadrupole_coupling_size_MHz": 316, "highest_NQR_line_MHz": 92.5}}}, "ground_state": {"method": "r²SCAN", "program": "dft", "energy_above_hull_meV_per_atom": 44, "magnetic_order": "antiferromagnetic"}, "notes_on_the_results": {"notes": ["By Löwdin's projections, Sb1's p orbital along the axis of Vzz holds 1.24 electrons, and the two across it 1.02 each on average; Sb2's p orbital along the axis of Vzz holds 1.25 electrons, and the two across it 1.04 each on average. These counts move charge from anions to cations, so they compare only between sites with like neighbours, and to about 0.03 electron. In our tests such counts followed large changes of a gradient, but not always those of about 10%.", "At Fe and Ru, a coarser mesh of k-points may change the gradient by up to a quarter, or by 0.04 × 10²¹ V/m² where it is small."]}, "run_times": {"this_property": ["r²SCAN single point with electric field gradients, 2 runs (12 atoms, spin-polarised): 36 s (360 k-points) and 83 s (720 k-points) on 16 vCPUs (AMD EPYC).", "r²SCAN single point (12 atoms, 360 k-points, spin-polarised): 46 s on 16 vCPUs (AMD EPYC).", "Together these used 44 vCPU-minutes."]}}